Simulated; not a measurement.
{"formula": "CaTi2Ir2", "space_group": "I4/mmm", "property": "electric field gradients and quadrupole couplings", "method": {"name": "r²SCAN", "program": "dft", "known_error": "These runs use's own PAW data, which differ from the ground state's."}, "notes": ["The gradients are for atoms at rest. Vzz is the tensor's principal value of largest size. A coupling is the size of eQVzz/h, for the isotope's tabulated quadrupole moment Q (Stone, IAEA, INDC(NDS)-0833, 2021).", "Spin–orbit coupling is left out, which can move the gradients at and beside Ir. In our tests it moved some heavy elements' by next to nothing, and Bi's in Bi₂Se₃ by over half."], "caution": "Some of these results are doubtful; see the notes after them.", "values": {"sites": {"Ca": {"Vzz_1e21_V_per_m2": 1.63, "asymmetry": 0.0, "isotope": "43Ca", "quadrupole_coupling_size_MHz": 1.61, "highest_NQR_line_MHz": 0.345}, "Ti": {"Vzz_1e21_V_per_m2": 3.52, "asymmetry": 0.0, "isotope": "49Ti", "quadrupole_coupling_size_MHz": 21.0, "highest_NQR_line_MHz": 4.51}, "Ir": {"Vzz_1e21_V_per_m2": -31.9, "asymmetry": 0.0, "Vzz_axis": "along c (towards a neighbouring Ir)", "isotope": "191Ir", "quadrupole_coupling_size_MHz": 629, "highest_NQR_line_MHz": 314}}}, "structure": {"cell": {"a": 4.226, "c": 10.849}, "sites": [["Ca", "2a", 0, 0, 0], ["Ti", "4d", 0, 0.5, 0.25], ["Ir", "4e", 0, 0, 0.3801]], "relaxed_in": "r²SCAN", "starting_structure": "a calculated one from the Open Quantum Materials Database"}, "ground_state": {"method": "r²SCAN", "program": "dft", "energy_above_hull_meV_per_atom": 0, "magnetic_order": "none"}, "notes_on_the_results": {"notes": ["By Löwdin's projections in the DFT code, Ir's d orbitals hold 8.07 electrons, and dxy + dx²−y² − (dxz + dyz)/2 − dz² is +0.07, with z along the axis of Vzz. These counts move charge from anions to cations, so they compare only between sites with like neighbours, and to about 0.03 electron. A positive imbalance makes Vzz more positive, but uneven p orbitals, which aren't counted, often outweigh it.", "The gradient at Ir is less sure than the known error says.", "At Ca and Ti, a coarser mesh of k-points may change the gradient by up to a quarter, or by 0.04 × 10²¹ V/m² where it is small."]}, "run_times": {"this_property": ["r²SCAN single point with electric field gradients (5 atoms, 4,000 k-points): 77 s on 4 vCPUs (Intel Xeon).", "r²SCAN single point with electric field gradients on a coarser k-mesh as a check (5 atoms, 1,944 k-points): 23 s on 4 vCPUs (Intel Xeon).", "r²SCAN single point (5 atoms, 864 k-points): 13 s on 4 vCPUs (AMD EPYC).", "Together these used 7.5 vCPU-minutes."]}}